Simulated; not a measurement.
{"step": "Ti(CH3CH(CH2)CH3)CpCl2* → TiCpCl2* + CH3CH(CH2)CH3*", "abbreviations": {"CH3CH(CH2)CH3": "isobutyl, C4H9", "Cp": "cyclopentadienyl, C5H5"}, "face": "Al₃Ti(110)", "about": "Part of a network of reactions for the thermal atomic layer deposition of Al3Ti on itself. The slab was cut from the crystal at rev-vdW-DF2's lattice (a = 3.833, c = 8.610 Å), and is 8.1 Å thick, with its lowest 57% of atoms held and Al outermost. In rev-vdW-DF2 it had the lowest surface energy of 23 endings of 9 low-index faces that aren't polar, each in its smallest cell, at chemical potentials midway between those of the film's equilibria with its two neighbouring solids. In rev-vdW-DF2's tests of this slab with Cl, CO and an adatom, a finer k-mesh than the energies' moved an energy of adsorption by up to 0.03 eV (1.9%), a wider cell (where the site was the same) by 0.007 eV (0.5%), and more held layers by 0.07 eV (4.5%), where the percentages are of those energies' mean size.", "method": "Plane-wave PAW DFT in our DFT code. rev-vdW-DF2 made the structures and vibrations, from starts that learned potentials proposed, and r²SCAN+rVV10, optB88-vdW and RPBE are single points on those structures. optB88-vdW is close kin to rev-vdW-DF2, so their agreement shows little, and RPBE has no dispersion, so it binds large fragments too weakly. A star marks what is adsorbed. Each fragment is alone in its cell on a clean face, where a film that grows is crowded and rough. Energies are electronic, with no zero-point energy unless they say so. The slab is Al88Ti24, with its lowest 64 atoms held, in a cell of 1.87 nm² by 27.5 Å, with a dipole correction. Its k-mesh is 2×2 shifted for structures and 2×2 shifted for energies, which are extrapolated from a Gaussian smearing of 0.2 eV. Each energy had a search for lower electronic states. rev-vdW-DF2's also tested for a magnet, and the other methods have spin only where it found one. Wavenumbers are with the slab held still, so by the reduced mass the stretch of a bond to one of its atoms is too low, by up to about half where that atom is much the lighter. Reactants and products are each at their lowest found, and apart, from runs that aren't among those timed here. Atoms count as bonded within 1.22 times the sum of their covalent radii plus 0.1 Å, and hollows of different stacking aren't told apart.", "search": "The learned potential PET-MAD began 18 scans and 40 guesses with the bonds half made, and refined the lowest, which it also tried at 24 other places. Another learned potential climbed from 32 copies of the lowest tops. DFT tried 4 of the lowest paths, and a lower one may exist. Moves between sites and conformers are taken to be faster than the step. One calculator jumped between all these structures, which is the likely cause of any warning on its trajectory's energy.", "known_errors": ["Against 15 barriers of small molecules on Ru, Rh, Ir and NiAl, derived from measurements (three are those of functionals that match molecular beams, one of them RPBE), the mean absolute error was 0.41 eV (46% of the mean size) in rev-vdW-DF2, 0.50 (55%) in r²SCAN+rVV10, 0.35 (39%) in optB88-vdW and 0.16 (18%) in RPBE. On average rev-vdW-DF2 put the 7 from the gas 0.56 eV (77%) too low, the 5 splittings on the surface 0.29 eV (31%) too low and the 3 recombinations 0.28 eV (22%) too high. In rev-vdW-DF2, 29 differences between them of over 0.2 eV (0.87 on average) were 58% off, and 86% had the right sign. So rev-vdW-DF2 missed our pass mark (0.2 eV and 25%, with differences under 50% off and 85% right in sign). RPBE met it. Trends between faces are barely tested. No measured case had a halogen, a precursor or a large ligand, or was on Mo or a silicide.", "In all 26 whole reactions that were checked against tabulated enthalpies (of metal halides, carbonyls and RuO₄), all four methods put the way from the gaseous precursor to the film too far uphill, by a mean 1.6 to 1.9 eV a molecule (47% to 57% of the mean size). Their spread doesn't show this error, and how it's shared among the steps is unknown.", "A random 162 steps were searched again on PET-MAD alone, about three times as hard and from another seed. In rev-vdW-DF2 its top was over 0.1 eV lower (about 14% of a typical barrier) in 24, and that much higher in 11. Only 10 of the lower ones were converged saddles that lead to the products, and those were at most 0.5 eV lower.", "As a test of the program alone, VASP made r²SCAN+rVV10 single points on the same structures for 1099 steps of smaller fragments without spin. Its barriers differed from our DFT code's by a mean 0.004 eV (0.6% of their mean size), and by at most 0.03."], "outcome": "The top is a saddle that was converged on DFT's forces, with a negative curvature along its mode. DFT relaxations from its two sides gave the structures before and after it. Those could stop at 0.05 eV/Å, so either may be a shelf and no true minimum. The saddle's mode hardly changes the reacting Ti–C distance, so it's mainly another motion, such as a turn, a slide or an approach to the slab.", "top_above_the_reactants_eV": {"rev-vdW-DF2": 0.73, "r²SCAN+rVV10": 0.63, "optB88-vdW": 0.71, "RPBE": 0.59, "range": "0.14 eV, 21% of their mean size (0.10 eV without RPBE)"}, "reaction_energy_eV": {"r²SCAN+rVV10": -1.0, "optB88-vdW": -0.81, "RPBE": -1.3, "signs": "agree"}, "rates": {"about": "By transition-state theory, at kT/h over the highest in free energy of the top and the two sides, with no tunnelling, diffusion or count of equivalent paths. Where two fragments meet, a constant is per site, and is to be multiplied by both coverages. The adsorbate's atoms vibrate harmonically on a rigid slab, with imaginary modes and those under 50 cm⁻¹ raised to that, which understates the entropy of what is loosely bound.", "°C": [200, 300, 400], "forward": {"rev-vdW-DF2_zero_point_change_to_the_top_eV": -0.04, "rev-vdW-DF2_prefactor_over_the_top_at_300_°C_per_s": "1.2e+13", "log10_rate_constant_per_s": {"rev-vdW-DF2": [5.7, 7.0, 7.9], "r²SCAN+rVV10": [6.6, 7.8, 8.6], "optB88-vdW": [5.8, 7.1, 8.0], "RPBE": [7.1, 8.2, 9.0], "range": [1.4, 1.2, 1.1], "range_without_RPBE": [0.9, 0.8, 0.7]}}, "backward": {"rev-vdW-DF2_zero_point_change_to_the_top_eV": -0.08, "rev-vdW-DF2_prefactor_over_the_top_at_300_°C_per_s": "2.3e+12", "log10_rate_constant_per_s": {"rev-vdW-DF2": [-3.2, -0.4, 1.5], "r²SCAN+rVV10": [-4.2, -1.3, 0.8], "optB88-vdW": [-3.1, -0.3, 1.6], "RPBE": [-7.0, -3.5, -1.1], "range": [3.9, 3.2, 2.7], "range_without_RPBE": [1.1, 1.0, 0.8]}}}, "in_rev-vdW-DF2": {"apart": {"Ti(CH3CH(CH2)CH3)CpCl2*": "Ti to 4 Al and 1 Ti; C to 1 Al (×4); Cl to 1 Al (×2)", "TiCpCl2*": "Ti to 4 Al and 1 Ti; Cl to 1 Al (×2)", "CH3CH(CH2)CH3*": "C to 1 Al"}, "along_the_path": {"before": {"eV_against_the_top_on_the_structures_mesh": -0.73, "parting_Ti1–C2_Å": 2.43, "bonded": "Ti to 4 Al and 1 Ti; C to 1 Al (×4); Cl to 1 Al (×2)"}, "top": {"eV_against_the_top_on_the_structures_mesh": 0.0, "parting_Ti1–C2_Å": 4.04, "bonded": "Ti to 4 Al and 1 Ti; C to 1 Al (×3); Cl to 1 Al (×2)"}, "after": {"eV_against_the_top_on_the_structures_mesh": -0.49, "parting_Ti1–C2_Å": 4.73, "bonded": "Ti to 4 Al and 1 Ti; C to 1 Al (×2); Cl to 1 Al (×2)"}}, "at_the_top": {"bonds_to_the_slab_Å": {"Ti1–Ti(s)": [2.61], "Ti1–Al(s)": [2.78, 2.81, 2.95, 2.97], "C2–Al(s)": [2.14], "C15–Al(s)": [2.53], "C23–Al(s)": [2.3], "Cl25–Al(s)": [2.43], "Cl26–Al(s)": [2.45]}, "own_bonds_Å": {"C2–C5": 1.54, "C5–C7": 1.53, "C5–C11": 1.53, "C15–C17": 1.4, "C17–C19": 1.43, "C19–C21": 1.38, "Ti1–C23": 2.59, "C15–C23": 1.46, "C21–C23": 1.46, "Ti1–Cl25": 2.44, "Ti1–Cl26": 2.38}, "bader_charge_e": -1.98, "bader_charges_e": {"Ti1": 1.03, "C2": -0.72, "C5": 0.08, "C7": 0.03, "C11": 0.02, "C15": -0.2, "C17": -0.14, "C19": -0.03, "C21": -0.1, "C23": -0.46, "Cl25": -0.76, "Cl26": -0.75}, "work_function_eV": {"clean": 4.31, "with_it": 4.12}, "d_band_centre_of_the_bonded_atoms_when_clean_eV": 1.23, "moment_of_the_cell_μB": 0.73, "largest_move_of_a_slab_atom_Å": 0.19, "wavenumbers_cm-1": "66i 51 57 65 78 89 93 110 114 117 132 138 146 156 162 175 193 201 218 245 278 290 301 352 383 468 506 553 573 717 746 782 803 808 835 864 878 889 925 937 943 966 999 1046 1050 1060 1099 1124 1146 1161 1190 1276 1296 1306 1341 1362 1369 1377 1388 1417 1431 1445 1445 1464 2806 2854 2872 2910 2919 2924 2972 2983 2995 3005 3101 3113 3130 3137", "structure_Å": "Ti1 0.00 0.00 1.33; C2 3.97 0.53 1.85; H3 3.84 1.59 2.17; H4 5.06 0.53 1.60; C5 3.72 -0.43 3.04; H6 3.32 -1.39 2.66; C7 2.70 0.17 4.00; H8 3.10 1.08 4.48; H9 1.77 0.46 3.48; H10 2.42 -0.54 4.79; C11 5.03 -0.74 3.77; H12 4.86 -1.42 4.62; H13 5.48 0.18 4.17; H14 5.76 -1.21 3.10; C15 -1.35 3.12 2.37; H16 -2.34 2.66 2.38; C17 -1.05 4.48 2.59; H18 -1.79 5.28 2.70; C19 0.36 4.62 2.72; H20 0.89 5.56 2.87; C21 0.95 3.38 2.60; H22 2.01 3.16 2.68; C23 -0.09 2.38 2.33; H24 -0.06 1.45 2.93; Cl25 -2.20 -0.22 2.36; Cl26 0.64 -2.06 2.33; Ti(s) 0.21 -0.10 -1.26; Al(s) 2.65 0.70 0.18; Al(s) -2.28 -0.96 0.04; Al(s) -0.03 -2.65 0.05; Al(s) 0.54 2.48 0.12; Al(s) -1.63 4.15 0.08"}}, "notes": ["Whatever has over nine atoms other than H is in a wider cell than the rest. Each energy is taken against its own cell's clean slab."], "doubts": ["Some of these results are doubtful; see the notes after them."], "notes_on_the_results": {"doubts": ["Ti(CH3CH(CH2)CH3)CpCl2* has a ring that lies on the slab, and holds its Ti by only one carbon, so it's well on the way to splitting.", "TiCpCl2* has a moment in r²SCAN+rVV10 that differs from rev-vdW-DF2's by over 2 μB, so that energy may include the slab's own magnetism.", "The top has a moment in r²SCAN+rVV10 that differs from rev-vdW-DF2's by over 2 μB, so that energy may include the slab's own magnetism."]}, "run_times": ["a search for a fragment's poses with the learned potential PET-MAD (138 atoms): 1,502 s on 16 vCPUs (AMD EPYC).", "a search for a step's saddles with the learned potential PET-MAD (138 atoms): 2,428 s on 16 vCPUs (AMD EPYC).", "rev-vdW-DF2 search for a saddle and its ends in our DFT code, with the learned potential PET-MAD choosing the steps, 3 runs (138 atoms): 1,611 to 10,741 s each on 16 vCPUs (AMD EPYC, Intel Xeon).", "rev-vdW-DF2 relaxation of a slab in our DFT code (112 atoms): 39 s on 16 vCPUs (AMD EPYC).", "rev-vdW-DF2 single point on a slab in our DFT code, with a search for lower electronic states, 3 runs (112 to 138 atoms): 21 to 260 s each on 16 vCPUs (AMD EPYC, Intel Xeon).", "r²SCAN+rVV10 single point on a slab in our DFT code, with a search for lower electronic states, 2 runs (112 to 138 atoms): 121 to 1,853 s each on 16 vCPUs (AMD EPYC, Intel Xeon).", "optB88-vdW single point on a slab in our DFT code, with a search for lower electronic states, 2 runs (112 to 138 atoms): 41 to 325 s each on 16 vCPUs (AMD EPYC, Intel Xeon).", "RPBE single point on a slab in our DFT code, with a search for lower electronic states, 2 runs (112 to 138 atoms): 27 to 200 s each on 16 vCPUs (AMD EPYC, Intel Xeon).", "searches for saddles and their ends with a learned potential, and not DFT (138 atoms): 61 s on one shared H100.", "rev-vdW-DF2 relaxation of a held top in our DFT code, with the learned potential PET-MAD choosing the steps (138 atoms): 88 s on 16 vCPUs (AMD EPYC).", "rev-vdW-DF2 force constants of an adsorbate by finite differences in our DFT code, 5 runs (138 atoms): 1,202 to 1,802 s each on 16 vCPUs (AMD EPYC, Intel Xeon)."]}